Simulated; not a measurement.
{"formula": "Tl2WCl2F4", "space_group": "C2/m", "property": "band gap", "method": {"name": "HSE06, without phonons or spin–orbit coupling", "program": "dft", "known_error": "In our one test on a magnet of a 4d or 5d metal HSE06's gap was about 2 eV wider than the measured one, and in 44 magnetic insulators of 3d metals it missed by 0.7 eV on average."}, "notes": ["Whether the gap is direct is judged in the zone of the magnetic cell, which is twice as large as the crystal's primitive cell and folds its bands.", "Spin–orbit coupling, which is left out, may narrow this gap.", "In our tests on 202 insulators with thallium, it took 0.15 eV off the gap in the median, and up to 1.0.", "An atomic sphere holds only a third to three quarters of a 4d or 5d ion's spin.", "The remaining notes are on the crystal's structure and ground state.", "The gap in r²SCAN+U may be too narrow, but a U on Mo or W can also open a gap in a crystal that is really a metal.", "The magnetic orders were compared without spin–orbit coupling, which is strong on W, and can change which is lowest.", "r²SCAN+U can choose the wrong magnetic order, or give one to a crystal that really has none."], "caution": "The crystal's structure or ground state is in some doubt; see the notes after the results.", "structure": {"cell": {"a": 11.736, "b": 6.206, "c": 5.237, "beta": 94.13}, "sites": [["Tl", "4i", 0.3548, 0, 0.3389], ["W", "2a", 0, 0, 0], ["Cl", "4i", 0.1866, 0, 0.8192], ["F", "8j", 0.0534, 0.2263, 0.238]], "relaxed_in": "r²SCAN+U (U = 3 eV on W)", "starting_structure": "a calculated one from the Alexandria database"}, "values": {"band_gap_eV": 2.45, "gap_type": "indirect", "least_direct_gap_eV": 2.53, "band_gap_with_spin_orbit_eV": null, "sizes_of_the_largest_moments_within_atomic_spheres_μB": {"W": 0.88}}, "ground_state": {"method": "r²SCAN+U", "program": "dft", "energy_above_hull_meV_per_atom": 0, "band_gap_eV": 2.61, "band_gap_with_spin_orbit_eV": 2.58, "magnetic_order": "antiferromagnetic", "kind_of_order_is_decided_in_this_method": false}, "notes_on_the_results": {"notes": ["HSE06 with spin–orbit coupling isn't set up here for magnets. The change that the coupling makes in r²SCAN+U would leave a gap of 2.42 eV, but what it does to this partly filled shell there needn't hold in HSE06.", "The remaining notes are on the crystal's structure and ground state.", "The lowest calculated mixture of competing phases rests on the fitted energy of W, with which that metal's compounds are usually off by 0.1 eV for each of its atoms, and seldom by over 0.3. Alloys and other metal-rich compounds of W are left out in r²SCAN+U, and one of them might lower the mixture.", "The magnetic order is undecided, since the lowest states are too close to rank with confidence.", "The gap depends on the order: in r²SCAN+U and on the same k-points, another state, with a net moment of 2.0 μB per formula unit, has a gap that is 0.10 eV narrower."]}, "run_times": {"this_property": ["HSE06 single point with band energies, 2 runs (18 atoms, 24 k-points, bands at 4 k-points, spin-polarised): 31 to 61 s each on 16 vCPUs (Intel Xeon).", "PBEsol+U single point, 2 runs (18 atoms, 8 k-points, spin-polarised): 8 to 9 s each on 4 vCPUs (Intel Xeon).", "PBEsol+U search for the lowest filling of the orbitals (18 atoms, 8 k-points, spin-polarised, light settings): 60 s on 4 vCPUs (Intel Xeon).", "Together these used 30 vCPU-minutes."]}}